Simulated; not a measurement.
{"material": "amorphous Al₇₆Si₁₄Sr₁₀ oxide", "family": "amorphous high-κ oxides", "design": {"base": "Al", "second": "Si", "second_percent": 14, "third": "Sr", "third_percent": 10, "fourth": null, "fourth_percent": 0, "nitrogen": 0}, "nominal_atomic_percent": {"Al": 30.16, "O": 60.32, "Si": 5.56, "Sr": 3.97}, "method": "One cell of this glass, which learned potentials quenched from the melt and DFT then relaxed. One cell's values scatter about the glass's. Springs kept the hot anions from pairing. So fast a quench leaves more disorder than a real glass has, and the composition may really crystallise or unmix. VASP then calculated the cells in r²SCAN+rVV10 at one k-point, without spin. A cell counts as relaxed if no force is over 0.15 eV/Å. A learned potential proposes how the ions follow a strain or a field, and directions in which it slides are pinned. That can leave one cell's modulus a fifth too high. The moduli are Voigt's averages, an upper bound. Neighbours are counted within 1.32 times the cation's usual distance to its three nearest anions, and their means are over the cations. The mean bond length averages each kind of bond's median. The formation energy is from the elements' crystals and molecules, whose runs had their own cutoff and k-meshes, with no correction. The electrons' responses are plain r²SCAN's. The spectrum is of independent electrons on a finer mesh, with the empty bands raised by HSE06's shift. Tauc's line is fitted where α is 30,000 to 200,000 per cm, and no gap is given where it ends well below the cells' lowest transitions. The index is at 633 nm, from ε∞ in a finite field, with that spectrum's dispersion.", "check_against_measurements": {"summary": "Against measurements on dense films and bulk glasses of oxides and oxynitrides, this method's mean error, and its root-mean-square error in a change, were: density 1% low and 5% (45 cases); Young's modulus 18% low and 21% (29 cases); index 1% high and 3% (34 cases); dielectric constant κ 3% low and 37% (76 cases); Tauc gap 13% low and 23% (31 cases, and 1 with no value). Over amorphous materials of all sorts, they were 1% high and 2% for 50 bond lengths, and 1% high and 13% for 53 coordination numbers. No formation energy or thermal conductivity was compared.", "properties": {"density": {"bar": "met", "least_change_taken_as_resolved": "12%"}, "Young's modulus": {"bar": "missed, with an error in a change of 21% (23% among films), against a bar of 11% and 64% for predicting no change", "least_change_taken_as_resolved": "26%"}, "refractive index": {"bar": "missed, with an error in a change of 4.1% among films, against a bar of 3.5% and 19% for predicting no change", "least_change_taken_as_resolved": "7%"}, "dielectric constant κ": {"bar": "missed, with an error in a change of 37% (45% among films), against a bar of 15% and 90% for predicting no change", "least_change_taken_as_resolved": "57%"}, "Tauc gap": {"bar": "missed, with an error in a change of 23%, against a bar of 9% and 39% for predicting no change", "least_change_taken_as_resolved": "26%"}, "mean bond length": {"bar": "missed, with an error in a change of 2.7% among films, against a bar of 2% and 22% for predicting no change", "least_change_taken_as_resolved": "4%"}, "mean coordination number": {"bar": "missed, with an error in a change of 13% (15% among films), against a bar of 10% and 69% for predicting no change", "least_change_taken_as_resolved": "17%"}}}, "atoms_in_the_cell": {"Al": 30, "O": 61, "Si": 6, "Sr": 4}, "density_g_per_cm3": 3.074, "youngs_modulus_gpa": 108.278, "mean_coordination": 4.625, "mean_bond_length_angstrom": 1.902, "formation_energy_ev_per_atom": -3.18, "bulk_modulus_gpa": 74.61, "shear_modulus_gpa": 43.031, "failures": [], "structure_from_the_learned_potential": {"cubic_cell_side_angstrom": 10.755, "positions_angstrom": {"Al": [[10.136, 5.234, 10.694], [2.545, 7.094, 4.931], [2.455, 9.379, 2.846], [8.344, 9.172, 6.914], [0.064, 8.986, 4.758], [2.12, 3.087, 0.18], [9.834, 6.682, 8.389], [9.693, 9.842, 9.649], [5.825, 2.98, 4.568], [1.741, 5.08, 2.996], [4.531, 1.447, 0.438], [6.292, 6.73, 1.311], [2.27, 8.602, 7.389], [7.859, 8.586, 3.632], [4.568, 5.457, 3.531], [1.172, 5.274, 6.381], [4.188, 9.681, 0.276], [7.566, 3.49, 6.947], [4.737, 7.171, 9.525], [4.351, 4.859, 0.855], [7.114, 5.522, 9.389], [10.682, 10.728, 6.746], [5.221, 10.696, 3.254], [8.499, 7.938, 0.367], [1.855, 0.414, 9.279], [1.803, 2.641, 7.611], [8.68, 6.333, 5.858], [9.989, 6.711, 2.723], [5.163, 9.716, 7.914], [10.594, 3.041, 1.907]], "O": [[10.311, 5.904, 6.734], [0.625, 5.988, 9.485], [9.392, 10.281, 7.997], [3.428, 0.357, 10.312], [6.149, 1.841, 10.523], [4.178, 6.939, 4.376], [2.083, 4.583, 7.839], [0.971, 9.341, 6.313], [9.592, 6.623, 0.987], [6.666, 9.321, 7.194], [1.894, 9.398, 8.912], [5.769, 6.232, 8.49], [8.546, 9.731, 0.234], [0.864, 6.36, 2.292], [7.299, 3.591, 3.959], [1.682, 1.637, 1.19], [9.988, 1.364, 1.744], [7.658, 7.568, 5.01], [9.085, 4.02, 1.959], [1.035, 0.966, 7.739], [7.262, 3.64, 8.7], [9.841, 8.074, 9.637], [3.969, 8.802, 7.031], [9.724, 8.307, 3.452], [4.52, 4.091, 4.574], [3.284, 2.311, 6.617], [5.843, 5.415, 2.332], [9.79, 3.137, 4.189], [5.142, 0.025, 1.395], [7.482, 7.837, 2.033], [5.934, 4.492, 10.56], [8.971, 2.535, 6.611], [0.734, 3.4, 6.261], [8.648, 7.486, 7.348], [3.326, 5.175, 2.314], [3.025, 6.905, 9.079], [1.209, 3.466, 2.886], [2.058, 2.301, 9.363], [7.555, 5.098, 6.347], [3.882, 2.992, 0.875], [2.033, 6.98, 6.613], [4.74, 3.084, 8.639], [4.952, 0.654, 7.853], [0.341, 3.803, 0.349], [0.932, 10.059, 2.203], [6.026, 2.626, 6.367], [4.709, 6.667, 0.458], [9.393, 9.706, 5.571], [6.819, 9.998, 3.474], [9.177, 5.671, 3.99], [3.561, 10.39, 3.691], [5.331, 1.616, 3.658], [8.945, 5.43, 9.369], [2.785, 4.763, 10.448], [3.189, 8.803, 1.368], [0.331, 10.744, 10.428], [1.65, 8.352, 4.06], [1.788, 5.478, 4.708], [4.986, 8.947, 9.625], [7.194, 6.912, 10.534], [0.115, 1.083, 5.324]], "Si": [[8.701, 4.152, 3.535], [2.198, 5.528, 9.151], [4.721, 2.118, 7.32], [0.536, 0.527, 1.243], [10.231, 2.525, 5.617], [6.01, 3.17, 9.626]], "Sr": [[7.631, 0.781, 1.572], [5.701, 7.085, 6.278], [1.301, 7.942, 0.186], [2.765, 2.053, 4.155]]}}, "structure_relaxed_by_dft": {"cubic_cell_side_angstrom": 10.758, "positions_angstrom": {"Al": [[10.133, 5.232, 10.69], [2.542, 7.096, 4.94], [2.456, 9.372, 2.854], [8.351, 9.185, 6.92], [0.062, 9.0, 4.741], [2.118, 3.091, 0.181], [9.841, 6.679, 8.383], [9.714, 9.838, 9.653], [5.821, 2.985, 4.573], [1.739, 5.081, 2.997], [4.531, 1.445, 0.439], [6.294, 6.727, 1.299], [2.265, 8.615, 7.384], [7.854, 8.577, 3.624], [4.57, 5.46, 3.53], [1.175, 5.27, 6.383], [4.191, 9.681, 0.28], [7.576, 3.484, 6.953], [4.729, 7.176, 9.523], [4.351, 4.86, 0.857], [7.116, 5.531, 9.376], [10.686, 10.731, 6.742], [5.225, 10.7, 3.262], [8.502, 7.939, 0.358], [1.856, 0.415, 9.282], [1.807, 2.641, 7.616], [8.69, 6.341, 5.86], [9.988, 6.716, 2.715], [5.167, 9.72, 7.922], [10.591, 3.049, 1.911]], "O": [[10.317, 5.903, 6.735], [0.619, 5.983, 9.48], [9.406, 10.283, 8.003], [3.428, 0.351, 10.313], [6.149, 1.839, 10.529], [4.169, 6.945, 4.371], [2.088, 4.584, 7.839], [0.981, 9.35, 6.295], [9.584, 6.618, 0.982], [6.674, 9.321, 7.214], [1.874, 9.4, 8.907], [5.764, 6.24, 8.488], [8.569, 9.728, 0.237], [0.861, 6.358, 2.284], [7.294, 3.594, 3.96], [1.694, 1.642, 1.198], [9.992, 1.372, 1.74], [7.658, 7.56, 5.005], [9.081, 4.024, 1.963], [1.038, 0.965, 7.738], [7.266, 3.636, 8.703], [9.845, 8.068, 9.634], [3.97, 8.806, 7.043], [9.72, 8.315, 3.444], [4.521, 4.102, 4.582], [3.289, 2.313, 6.621], [5.84, 5.415, 2.327], [9.792, 3.159, 4.204], [5.138, 0.026, 1.4], [7.48, 7.834, 2.024], [5.934, 4.502, 10.562], [8.978, 2.522, 6.621], [0.739, 3.402, 6.269], [8.662, 7.498, 7.342], [3.326, 5.172, 2.316], [3.02, 6.912, 9.088], [1.201, 3.468, 2.893], [2.054, 2.302, 9.368], [7.58, 5.093, 6.357], [3.886, 2.995, 0.871], [2.031, 6.984, 6.623], [4.742, 3.094, 8.644], [4.961, 0.657, 7.854], [0.342, 3.807, 0.352], [0.934, 10.075, 2.232], [6.03, 2.633, 6.369], [4.71, 6.666, 0.452], [9.401, 9.713, 5.577], [6.824, 9.996, 3.474], [9.182, 5.686, 3.989], [3.566, 10.381, 3.695], [5.323, 1.616, 3.674], [8.944, 5.43, 9.366], [2.781, 4.764, 10.455], [3.18, 8.806, 1.367], [0.343, 10.742, 10.443], [1.641, 8.343, 4.058], [1.783, 5.482, 4.71], [4.985, 8.951, 9.628], [7.197, 6.913, 10.527], [0.119, 1.084, 5.316]], "Si": [[8.698, 4.163, 3.542], [2.197, 5.53, 9.154], [4.728, 2.124, 7.325], [0.544, 0.531, 1.252], [10.239, 2.528, 5.622], [6.015, 3.173, 9.635]], "Sr": [[7.639, 0.774, 1.572], [5.702, 7.087, 6.276], [1.303, 7.937, 0.189], [2.757, 2.034, 4.159]]}}, "run_times": ["melt and quench on the learned potential PET-MAD-S 1.6 (with VASP's single points, to correct its pressure), 6 runs (98 to 101 atoms): 5,222 to 5,938 s each on 4 vCPUs (AMD EPYC).", "r²SCAN+rVV10 relaxation in VASP, 6 runs (98 to 101 atoms): 198 to 329 s each on 16 vCPUs (AMD EPYC, Intel Xeon).", "r²SCAN response to a field in VASP, 4 runs (98 to 101 atoms): 835 to 1,377 s each on 16 vCPUs (AMD EPYC).", "r²SCAN+rVV10 force constants in VASP, 4 runs (98 to 101 atoms): 482 to 678 s each on 16 vCPUs (AMD EPYC).", "r²SCAN+rVV10 elastic constants in VASP, 6 runs (98 to 101 atoms): 632 to 1,698 s each on 16 vCPUs (AMD EPYC, Intel Xeon).", "HSE06 levels in VASP, 4 runs (98 to 101 atoms): 130 to 222 s each on 16 vCPUs (AMD EPYC).", "r²SCAN optical spectrum in VASP, 4 runs (98 to 101 atoms): 396 to 1,027 s each on 16 vCPUs (AMD EPYC)."]}